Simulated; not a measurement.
{"formula": "InSn5Se6", "space_group": "C2/m", "property": "orbital make-up of the electronic states", "method": {"name": "r²SCAN+rVV10, with Löwdin's projections of the states", "program": "our DFT code", "known_error": "In our tests on 61 crystals, our DFT code and VASP agreed within 0.05 eV on a centre and 1 point on a share nine times in ten, but another choice of orbitals often changes a share by 10 to 60% of itself, and typically moves a centre by 0.1 eV, or by 0.3 for an early metal's d and 0.7 for a metal's p."}, "notes": ["Our DFT code projects the states on free atoms' orbitals, made orthogonal by Löwdin's method, and our own script averages over energy, so counts and shares are approximate.", "A shell's centre is the mean energy of the middle 80% of its filled states, over all its element's atoms, and its marks are the means around their 10% and 90% points. Its count includes its share of the bonds, so a formally empty shell has one too.", "Energies are from the Fermi level, and states are counted down to −17 eV. A shell may have gaps between its marks, so its centre is a mean and needn't be a level. Weight in a distant band can pull a mark far out, and the centre too.", "Densities of states are of both spins, and are converged to about 5%, except beside narrow peaks and in dips. Those at the Fermi level are averaged over about 0.1 eV, so beside a steep edge they take in its tail.", "The rest of the states lies in shells that aren't named, such as most elements' outer s, or in no orbital, as between the atoms.", "These states are calculated without spin–orbit coupling, which would split In 5p, Se 4p and Sn 5p."], "values": {"filled_shells": {"In 5s": {"electrons_per_atom": 1.5, "centre_eV": -4.23, "lower_mark_eV": -8.1, "upper_mark_eV": -0.2}, "In 5p": {"electrons_per_atom": 1.4, "centre_eV": null, "lower_mark_eV": null, "upper_mark_eV": -1.5}, "Sn 5s": {"electrons_per_atom": 1.9, "centre_eV": -6.24, "lower_mark_eV": -9.1, "upper_mark_eV": -1.1}, "Sn 5p": {"electrons_per_atom": 1.8, "centre_eV": null, "lower_mark_eV": null, "upper_mark_eV": -1.3}, "Se 4p": {"electrons_per_atom": 4.5, "centre_eV": -3.51, "lower_mark_eV": -6.8, "upper_mark_eV": -1.3}}, "states_at_the_fermi_level_per_eV_per_atom": 0.27, "mean_states_per_eV_per_atom_in_ranges_from_the_fermi_level": {"−1.5 to 0 eV": 0.37, "−0.3 to 0 eV": 0.26, "0 to 0.3 eV": 0.25, "0 to 1.5 eV": 0.26}, "shares_at_the_fermi_level_percent": {"Se 4p": 33, "Sn 5p": 27, "In 5s": 23, "Sn 5s": 8, "In 5p": 2, "the rest": 7}, "states_at_the_fermi_level_per_eV_per_atom_of_its_element": {"In 5s": 0.74, "In 5p": 0.063, "Sn 5s": 0.053, "Sn 5p": 0.17, "Se 4p": 0.18}}, "structure": {"cell": {"a": 7.295, "b": 12.661, "c": 7.298, "beta": 109.34}, "sites": [["In", "2a", 0, 0, 0], ["Sn", "2d", 0, 0.5, 0.5], ["Sn", "4g", 0, 0.3343, 0], ["Sn", "4h", 0, 0.1691, 0.5], ["Se", "4i", 0.2495, 0, 0.7508], ["Se", "8j", 0.2505, 0.3337, 0.7501]], "relaxed_in": "r²SCAN+rVV10", "starting_structure": "a calculated one from the Alexandria database"}, "ground_state": {"method": "r²SCAN+rVV10", "program": "our DFT code", "energy_above_hull_meV_per_atom": 63, "magnetic_order": "none"}, "notes_on_the_results": {"notes": ["Part of In 5p lies far down, among the s bands, which pull its lower mark down to −13.9 eV, and can pull its centre too, which comes out at −5.90 eV, so neither is given as a value.", "Part of Sn 5p lies far down, among the s bands, which pull its lower mark down to −12.9 eV, and can pull its centre too, which comes out at −4.57 eV, so neither is given as a value.", "Within 1.5 eV of the Fermi level the density of states, per eV and atom and averaged over about 0.1 eV, is highest (0.59) at the upper end of that range. Within 1.5 eV of the Fermi level it is lowest (0.012) at +0.50 eV."]}, "run_times": {"this_property": ["Our DFT code, r²SCAN+rVV10 single point with density of states (12 atoms, 180 k-points, 1,210-point k-mesh for the density of states): 62 s on 16 vCPUs (AMD EPYC)."]}}